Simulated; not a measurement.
{"formula": "InAs", "space_group": "F-43m", "property": "a dopant's or impurity's charge states, levels and formation energy", "of": {"defect": "Bi on As's site"}, "series": ["Guests on As's site in InAs (F-43m)", "Bi on As's site in different crystals"], "results": {"r²SCAN+rVV10": {"method": {"name": "r²SCAN+rVV10 supercell at one k-point, searched from several starting structures in PBEsol, corrected for its size, and set against HSE06's band edges, with the energies of the states that are stable or nearly so from a larger supercell of 128 atoms at four k-points", "program": "VASP 6.6.1 for the supercells and the alignment of the band edges, and our DFT code for the host's permittivities, gap in HSE06 and competing phases, with our own scripts for the search, the relaxations and the size correction", "known_error": "As it's run here, against 16 measured levels of s and p elements on a site (12 in Si or Ge), this method was 0.09 eV off on average, or 7% of the gap (34% at worst), where guessing mid-gap is 31% off. That passed our mark. It gave no value for 2 more. For impurities of all sorts it missed our pass mark in Ge, since it lacked over a fifth of the levels and it often mistook the change from one guest to another: 29 levels were 24% of the gap off on average, and mostly too high. The tests of the method as it's run here weren't blind: the calculation, and our rules for which values count, were refined after results on those cases had been seen, though nothing was fitted to them. Formation energies were checked only for 8 interstitial 3d metals in Si, and were 0.43 eV (16%) from measured ones on average, and mostly too low.", "formation_energies": "They are VASP's, all lowered by 0.05 eV, which is our DFT code's difference from it on single points at a charge of 0, each with its own elements. That is because VASP's PAW files here are lighter."}, "values": {"host_band_gap_in_HSE06_eV": 0.43, "stable_charges": [0], "transition_levels": [], "formation_energy_with_fermi_level_at_valence_band_top_eV": {"+2": 0.58, "+1": 0.39, "0": 0.33}, "formation_energy_with_fermi_level_in_mid_gap_eV": 0.33, "growth_for_these_energies": {"favours_the_defect": "most", "chemical_potentials_from_elements_at_0_K_eV": {"Bi": 0.0, "As": -0.64}, "in_equilibrium_with": ["solid InBi from the Materials Project"]}}, "bader_charges": {"method": "Bader's partition of r²SCAN+rVV10's density in our DFT code, on VASP's structures and spins, in units of e. They are usually much smaller than formal charges.", "by_the_cell's_charge": {"0": {"guest": -0.5, "atom_that_it_replaces": -0.84, "nearest_neighbours": [{"element": "In", "count": 4, "mean_charge": 0.74, "in_the_perfect_crystal": 0.84}]}}}, "second_code": {"method": "Our DFT code repeated the stable states in r²SCAN+rVV10 as single points on VASP's structures and spins, with its own PAW files and its own energies of the elements. It then searched each for a lower electronic state, with the spin free and the atoms held. The structures, the band edges, any change in a larger supercell and any hydrogen-like estimate are taken from the first calculation, so those aren't checked.", "formation_energy_from_the_elements_in_mid_gap": {"VASP_eV": 1.02, "dft_eV": 0.97, "difference_as_percent": -5.2}, "search_by_charge": {"0": "It found no state more than 0.05 eV lower."}}}, "HSE06": {"method": {"name": "HSE06 supercell at one k-point, with the atoms relaxed from where r²SCAN+rVV10 left them after a search in PBEsol, and corrected for its size, with r²SCAN+rVV10's changes of energy in a larger supercell of 128 atoms at four k-points", "program": "Our DFT code, after the semilocal runs in VASP 6.6.1, with our own scripts for the search, the relaxations and the size correction", "known_error": "As it's run here, against 18 measured levels of s and p elements on a site (13 in Si or Ge), this method was 0.08 eV off on average, or 9% of the gap (36% at worst), and mostly too high, where guessing mid-gap is 32% off. That passed our mark. For impurities of all sorts it missed our pass mark in Ge, since it lacked over a fifth of the levels and it often mistook the change from one guest to another: 30 levels were 24% of the gap off on average, and mostly too high. The tests of the method as it's run here weren't blind: the calculation, and our rules for which values count, were refined after results on those cases had been seen, though nothing was fitted to them."}, "values": {"host_band_gap_eV": 0.43, "stable_charges": [0], "transition_levels": []}}, "DD-RSH-CAM": {"method": {"name": "DD-RSH-CAM supercell at one k-point, with the atoms relaxed from where r²SCAN+rVV10 left them after a search in PBEsol, and corrected for its size, with r²SCAN+rVV10's changes of energy in a larger supercell of 128 atoms at four k-points", "program": "Our DFT code, after the semilocal runs in VASP 6.6.1, with our own scripts for the search, the relaxations and the size correction", "known_error": "As it's run here, against 16 measured levels of s and p elements on a site (13 in Si or Ge), this method was 0.10 eV off on average, or 10% of the gap (42% at worst), and mostly too high, where guessing mid-gap is 31% off. That passed our mark. It gave no value for 2 more. For impurities of all sorts it missed our pass mark in Ge, since it lacked over a fifth of the levels and it often mistook the change from one guest to another: 30 levels were 23% of the gap off on average, and mostly too high. The tests of the method as it's run here weren't blind: the calculation, and our rules for which values count, were refined after results on those cases had been seen, though nothing was fitted to them."}, "values": {"host_band_gap_eV": 0.53, "stable_charges": [0], "further_charges_may_be_stable": true, "transition_levels": []}}}, "agreement": "The functionals r²SCAN+rVV10, HSE06 and DD-RSH-CAM agree that this defect stays neutral, with no donor or acceptor level. Further charges may be stable in DD-RSH-CAM. These results aren't independent: the hybrids start from r²SCAN+rVV10's structures and spins, or from each other's, and try no other charge, and r²SCAN+rVV10 takes HSE06's band edges.", "formation_energy_from_the_elements_in_mid_gap": {"about": "The guest comes from its element at 0 K, and any atom that it replaces returns to its own, so no compound limits their chemical potentials. The Fermi level is in the middle of HSE06's gap, and each method has its own lowest charge there. The elements have r²SCAN's structures and magnetic orders in each method, but for weak moments and moves worth under 0.05 eV, and any change that r²SCAN found in a larger supercell is added in each. Unless it's noted otherwise, the r²SCAN and rev-vdW-DF2 values are VASP's, shifted by our DFT code's difference from it on single points in r²SCAN. The HSE06 value comes from the same code and supercells as its levels, with no dispersion forces. The rev-vdW-DF2 value comes from single points in VASP on r²SCAN's structures and spins, at each charge within 0.5 eV of the lowest in r²SCAN. HSE06's and rev-vdW-DF2's formation energies haven't been checked against measurements.", "r²SCAN+rVV10": {"program": "VASP, shifted towards our DFT code", "charge": 0, "energy_eV": 0.97}, "HSE06": {"program": "our DFT code", "charge": 0, "energy_eV": 0.97, "by_charge_with_fermi_level_at_valence_band_top_eV": {"0": 0.97}}, "rev-vdW-DF2": {"program": "VASP, shifted towards our DFT code", "charge": 0, "energy_eV": 0.99}, "agreement": {"on_the_sign": "they agree", "spread_eV": 0.02, "spread_as_percent_of_the_mean_size": 2}}, "explaining_quantities": {"about": "These are for the first supercell, and the charges that came out stable, except those whose energy is only an estimate. Each functional relaxes from the last one's structure, and stops once it's predicted to gain under 8 meV more (16 in r²SCAN, after its first step), so distances may be a few hundredths of an Å off its own minimum, or still the last one's. One k-point can split bonds that should be equal, by as much as 6% for a soft centre in a narrow gap, and so a splitting of that size doesn't show a real distortion. A guest's move off its site may be false too. Orbitals are Kohn–Sham ones at the supercell's one k-point, which misses the band edges, and count from that functional's own valence-band top with no correction for the cell's charge, so they aren't transition levels. The nearest atoms needn't all be bonded.", "host_band_edges_on_r²SCAN+rVV10's_structure_with_the_mean_potentials_aligned": {"r²SCAN+rVV10": {"valence_band_top_eV": 0.0, "conduction_band_bottom_eV": 0.13}, "HSE06": {"valence_band_top_eV": -0.16, "conduction_band_bottom_eV": 0.26}}, "host_static_permittivity_in_HSE06_principal_values": [14.7, 14.7, 14.7], "r²SCAN+rVV10": {"moments_and_shares": "within VASP's atomic spheres", "nearest_atoms_of_the_replaced_atom_Å": {"In": [2.63, 2.63, 2.64, 2.64]}, "by_charge": {"0": {"no_atom_moved_in_this_functional": true, "nearest_atoms_Å": {"In": [2.79, 2.79, 2.79, 2.8]}, "guest_off_its_site_Å": 0.0, "largest_move_of_a_host_atom_Å": 0.16, "the_cell's_moment_μB": 0, "highest_filled_orbital": {"eV": 0.0, "percent_on_the_guest": 12}, "lowest_empty_orbital": {"eV": 1.55, "percent_on_the_guest": 1}}}}, "HSE06": {"moments_and_shares": "Hirshfeld's and Voronoi's, in our DFT code", "nearest_atoms_of_the_replaced_atom_Å": {"In": [2.63, 2.63, 2.64, 2.64]}, "by_charge": {"0": {"no_atom_moved_in_this_functional": true, "nearest_atoms_Å": {"In": [2.79, 2.79, 2.79, 2.8]}, "guest_off_its_site_Å": 0.0, "largest_move_of_a_host_atom_Å": 0.16, "the_cell's_moment_μB": 0, "highest_filled_orbital": {"eV": -0.07, "percent_on_the_guest": 9}, "lowest_empty_orbital": {"eV": 1.95, "percent_on_the_guest": 1}}}}, "DD-RSH-CAM": {"moments_and_shares": "Hirshfeld's and Voronoi's, in our DFT code", "nearest_atoms_of_the_replaced_atom_Å": {"In": [2.63, 2.63, 2.64, 2.64]}, "by_charge": {"+1": {"is_settled": false, "nearest_atoms_Å": {"In": [2.81, 2.81, 2.85, 2.85]}, "guest_off_its_site_Å": 0.02, "largest_move_of_a_host_atom_Å": 0.21, "the_cell's_moment_μB": 1, "moment_on_the_guest_μB": 0.14, "highest_filled_orbital": {"eV": -0.11, "percent_on_the_guest": 8}, "lowest_empty_orbital": {"eV": 0.3, "percent_on_the_guest": 13}}, "0": {"no_atom_moved_in_this_functional": true, "nearest_atoms_Å": {"In": [2.79, 2.79, 2.79, 2.8]}, "guest_off_its_site_Å": 0.0, "largest_move_of_a_host_atom_Å": 0.16, "the_cell's_moment_μB": 0, "highest_filled_orbital": {"eV": -0.05, "percent_on_the_guest": 9}, "lowest_empty_orbital": {"eV": 2.04, "percent_on_the_guest": 1}}}}}, "structure": {"host": {"relaxed_in": "r²SCAN+rVV10", "relaxed_by": "our DFT code", "cell": {"a": 6.082}, "sites": [["In", "4a", 0, 0, 0], ["As", "4c", 0.25, 0.25, 0.25]], "starting_structure": "a measured one from the Crystallography Open Database"}, "defect_in_r²SCAN+rVV10": {"supercell_vectors_Å": [[9.123, 0.0, -9.123], [0.0, 9.123, -9.123], [9.123, 9.123, 0.0]], "the_16_nearest_atoms_from_the_guest_by_charge_Å": {"0": [["In", -1.61, -1.61, -1.61], ["In", 1.61, 1.62, -1.61], ["In", 1.61, -1.61, 1.62], ["In", -1.61, 1.61, 1.61], ["As", 0.01, 3.06, 3.06], ["As", -0.01, 3.06, -3.06], ["As", 3.06, -3.06, -0.01], ["As", -3.06, 0.01, -3.06], ["As", -0.01, -3.06, 3.06], ["As", 3.06, 0.01, 3.06], ["As", 3.06, 3.06, 0.01], ["As", 3.06, -0.01, -3.07], ["As", -3.06, 3.06, -0.01], ["As", 0.0, -3.06, -3.06], ["As", -3.07, -3.06, 0.01], ["As", -3.07, -0.01, 3.07]]}}}, "notes": {"on all the methods": ["Charges from +2 to −2 were calculated, in a supercell of 54 atoms whose images lie 12.9 Å apart. There, at one mean-value k-point, away from Γ, VASP relaxed 27 defect structures with PBEsol, and then, with r²SCAN+rVV10, the best at each charge that the defect held. A relaxation stops, often at its first step in the second functional, once it is predicted to gain under 4 meV more in the first or 8 meV in the second (16 after its first step), and that gain is counted. One that runs out of steps may have up to 50 meV left. The size correction (after Kumagai and Oba) uses a static permittivity of 14.7, from our DFT code's perturbation theory with HSE06. Of the structures in PBEsol, 12 began from random distortions, at charges of +2, +1 and 0. Where PBEsol left other forms near the best there, the lowest few were relaxed in r²SCAN+rVV10 too. That stage found no clearly lower state that is counted.", "Spin–orbit coupling is left out, and could move a level in the 6p shell of Bi by half an eV or more, though hardly one in its 6s shell.", "An electron that might trap itself beside it wasn't sought.", "Only the nearest neighbours are listed, so longer bonds may be left out.", "Every value leaves out spin–orbit coupling, which in r²SCAN+rVV10 narrows the host's gap by 0.11 eV (80%).", "The host was relaxed with its symmetry kept. On a coarser k-mesh that both codes took, VASP's gap with the supercell's PAW files differs from our DFT code's in HSE06 by −0.006 eV (−1.5%), and in DD-RSH-CAM by −0.042 eV (−7.8%). The conduction-band bottom is set by our DFT code's gap, so depths below it from VASP's cells would change by as much against VASP's own.", "DD-RSH-CAM's share of exact exchange comes from the electronic permittivity in HSE06, since r²SCAN nearly closes the gap, and wasn't made self-consistent. Fitted to the screening in the random-phase approximation on r²SCAN's bands, its inverse range is 1.17 Å⁻¹.", "Spin–orbit coupling closes the host's gap in r²SCAN, or nearly does, and may invert its bands, so that gap's change may understate how far the edges move.", "The search can still miss a lower structure. In 91 settled defects of a random sample, twelve further random starting structures at each charge that they held lowered the least energy at some Fermi level by over 0.1 eV in 11, in r²SCAN's first supercell. The median of those falls was 0.4 eV (17% of the gap), and the largest 1.9 eV. Counting unstable charges too, 27 of 424 states fell by over 0.1 eV. This record's values include no such further random structures.", "To scale any error here, 0.1 eV is 23% of this crystal's gap in HSE06. The tests and other runs of ours that the methods' notes cite mostly used earlier builds of the programs."], "on r²SCAN+rVV10": ["Aligned by the mean electrostatic potential, HSE06's valence-band top lies 0.16 eV below r²SCAN+rVV10's, and its conduction-band bottom 0.14 eV above r²SCAN+rVV10's, whose gap is 0.13 eV with the supercell's settings. Unless it is said below, a deep level stays put while those edges move, so its depth changes by that edge's shift.", "With r²SCAN+rVV10, VASP also relaxed the states that are stable or nearly so in a larger supercell, of 128 atoms whose images lie 17.2 Å apart, and corrected them likewise. That changed their energies by −0.10 eV at +2, −0.04 eV at +1 and −0.05 eV at 0. In that cell they and the perfect crystal were last relaxed with four k-points in place of one, which by itself changed their energies by up to 0.01 eV, except that a state with a trapped or a widely spread carrier kept one, and takes that change from a state without it. The results include those changes, while the structures are the first cell's. Any other charge takes the change of the nearest one that was repeated. Counting from the valence-band top, the first cell alone gave no level in the gap.", "The defect is neutral at every Fermi level, with no level in the gap. No positive state was found to be stable in the gap (though the crossing (+1/0) lies only 0.06 eV inside the valence band).", "At a charge of 0, it has 4 In at 2.79 Å, where As had 4 In at 2.63 Å.", "At a charge of +2 and +1, where it isn't stable, the last carriers may be the band's own, which only so small a cell holds near the defect.", "The chemical potentials rest on energies at 0 K in r²SCAN+rVV10, by our DFT code, of the elements, the host and any competing phases, each relaxed within its symmetry and searched for lower magnetic states in small cells. Those phases were picked from lists of known and predicted crystals by earlier calculations and learned potentials' estimates, so one may have been missed. Unmeasured cells that seem to be only the host with a little of the guest weren't counted.", "The formation energy depends only on the difference between the two chemical potentials, and other pairs may give the same."], "on HSE06": ["Our DFT code then relaxed the perfect cell and four of the defect's structures in HSE06, on the same lattice but without dispersion forces. The perfect cell's atoms hardly moved. The valence-band top is the perfect cell's highest level, moved by HSE06's step from its k-point to the true top, and the gap of 0.4 eV is HSE06's by our DFT code.", "At each structure's end our DFT code searched for a lower electronic state, with the net spin free. The atoms were held in that search, so it can miss a state that is lower only once they have moved. For the states that count it found none more than 0.03 eV lower.", "With r²SCAN+rVV10, VASP also relaxed the states that are stable or nearly so in a larger supercell, of 128 atoms whose images lie 17.2 Å apart, and corrected them likewise. That changed their energies by −0.10 eV at +2, −0.04 eV at +1 and −0.05 eV at 0. In that cell they and the perfect crystal were last relaxed with four k-points in place of one, which by itself changed their energies by up to 0.01 eV, except that a state with a trapped or a widely spread carrier kept one, and takes that change from a state without it. HSE06 wasn't run in that cell, and its energies at those charges are given the same changes. Any other charge takes the change of the nearest one that was repeated.", "The defect is neutral at every Fermi level, with no level found in the gap. No positive state was found to be stable in the gap (though the crossing (+1/0) lies only 0.04 eV inside the valence band). No negative state was found to be stable in the gap.", "Counting from the valence-band top, the study from r²SCAN+rVV10's energies, in the same gap, has no level in the gap.", "At a charge of 0, it has 4 In at 2.79 Å, where As had 4 In at 2.63 Å.", "The defect's own relaxation in HSE06 gained 0.01 eV at +2, 0.01 eV at +1 and 0.00 eV at 0."], "on DD-RSH-CAM": ["Our DFT code then relaxed the perfect cell and four of the defect's structures in DD-RSH-CAM, on the same lattice but without dispersion forces. The perfect cell's atoms hardly moved. The valence-band top is the perfect cell's highest level, moved by DD-RSH-CAM's step from its k-point to the true top, and the gap of 0.5 eV is DD-RSH-CAM's by our DFT code. DD-RSH-CAM's share of exact exchange falls from 100% at short range to 8% at long range, which is the inverse of the crystal's electronic permittivity, and is half way between at 0.4 Å.", "A carrier is widely spread in the hybrid. In so small a cell such a hole's exchange with itself and the size correction tend to make its level too deep, and it may really be shallow. The levels beside a charge of +1 aren't settled.", "A charge of +1 isn't counted, since its last carriers are probably the band's own, which only so small a cell holds near the defect.", "At each structure's end our DFT code searched for a lower electronic state, with the net spin free. The atoms were held in that search, so it can miss a state that is lower only once they have moved. For the states that count it found none more than 0.03 eV lower.", "With r²SCAN+rVV10, VASP also relaxed the states that are stable or nearly so in a larger supercell, of 128 atoms whose images lie 17.2 Å apart, and corrected them likewise. That changed their energies by −0.10 eV at +2, −0.04 eV at +1 and −0.05 eV at 0. In that cell they and the perfect crystal were last relaxed with four k-points in place of one, which by itself changed their energies by up to 0.01 eV, except that a state with a trapped or a widely spread carrier kept one, and takes that change from a state without it. DD-RSH-CAM wasn't run in that cell, and its energies at those charges are given the same changes. Any other charge takes the change of the nearest one that was repeated.", "As the Fermi level rises through the gap, the defect's charge seems to go from +1 to 0. (+1/0) isn't settled, and came out 0.03 eV above the valence-band top and 0.50 eV below the conduction-band bottom. No negative state was found to be stable in the gap.", "Counting from the valence-band top, the study from r²SCAN+rVV10's energies, in HSE06's gap of 0.4 eV, has no level in the gap.", "At a charge of 0, it has 4 In at 2.79 Å, where As had 4 In at 2.63 Å. At a charge of +1, with one unpaired electron and 31% of the atoms' spin on one Bi and two As, it has 4 In at 2.81 to 2.85 Å, where As had 4 In at 2.63 Å.", "The defect's own relaxation in DD-RSH-CAM gained 0.01 eV at +2, 0.01 eV at +1 and 0.00 eV at 0. At a charge of +1 a carrier has a wide orbital, which in so small a cell gains up to 0.14 eV too much by exchange with itself, so it may be bound that much less."]}, "run_times": ["HSE06 single point, with a search for lower states, in our DFT code (54 atoms): 255 s on 8 vCPUs (AMD EPYC).", "HSE06 relaxation, with a search for lower states, in our DFT code (54 atoms): 146 s on 8 vCPUs (AMD EPYC).", "HSE06 band edges of the host in our DFT code (2 atoms): 5 s on 16 vCPUs (AMD EPYC).", "HSE06 relaxation, with a search for lower states, in our DFT code, 4 runs (54 atoms): 12 to 20 s each on one H200.", "DD-RSH-CAM single point, with a search for lower states, in our DFT code (54 atoms): 230 s on 8 vCPUs (AMD EPYC).", "DD-RSH-CAM relaxation, with a search for lower states, in our DFT code (54 atoms): 110 s on 8 vCPUs (AMD EPYC).", "DD-RSH-CAM band edges of the host in our DFT code (2 atoms): 8 s on 16 vCPUs (AMD EPYC).", "DD-RSH-CAM relaxation, with a search for lower states, in our DFT code, 4 runs (54 atoms): 16 to 29 s each on one H200.", "HSE06 single point of a reference in our DFT code, 2 runs (2 atoms): 16 to 28 s each on 8 vCPUs (AMD EPYC).", "r²SCAN+rVV10 single point, with a search for lower states, in our DFT code, 2 runs (54 atoms): 42 to 44 s each on 8 vCPUs (AMD EPYC).", "r²SCAN+rVV10 single point of a reference in our DFT code, 2 runs (2 atoms): 4 to 8 s each on 8 vCPUs (AMD EPYC, Intel Xeon)."]}